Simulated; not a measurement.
{"material": "amorphous Nb₀.₇Ba₀.₃O₂.₀₅ on Ge", "family": "amorphous insulators on silicon, germanium and other cubic channels", "design": {"channel": "Ge", "host": "Nb", "guest": "Ba", "share": 0.3, "nitrogen": 0}, "what": "band alignment of amorphous Nb₀.₇Ba₀.₃O₂.₀₅ and Ge(001), as the mean of 10 stacks", "method": "A stack is periodic, with two abrupt interfaces on Ge(001), and has no native oxide, interlayer, hydrogen or fixed charge. The insulator has just enough extra anions to take the electrons of the faces' cut bonds. The insulator was melted and quenched between the faces by the learned potential PET-MAD, with every mass set to 25 u, under restraints that keep the channel whole, its back bonds free of anions, the anions apart and the film unpolarised. Then r²SCAN relaxed it for up to about eight steps at one k-point, with the channel's inner planes held, and lined up the two sides by the potentials at their atoms. The insulator's edges are medians over 6 cells of the glass alone, which PET-MAD quenched and r²SCAN relaxed. They are from PBE0 with 1/ε∞ of exact exchange, in one snapshot of PET-MAD's zero-point and 300 K vibrations. The channel's edges are HSE06's at r²SCAN's lattice, with the valence edge raised as spin–orbit coupling raises r²SCAN's. The code is our DFT code, but for the channel's lattice and spin–orbit shift and the glass's ε∞, which are VASP's. The optical permittivity is from r²SCAN in VASP.", "check_against_measurements": {"summary": "This method failed its check, against internal photoemission from one group on 12 channels and photoemission from seven groups on silicon. Between channels, a change in the insulator's conduction edge over the channel's valence edge was 0.68 eV off (root mean square), where 0.5 was allowed and predicting no change gives 0.70. A change of insulator was 0.69 eV off for electrons, against 0.64, and 0.87 for holes, against 0.92. Without silica, both were about twice as far off as predicting no change. Against internal photoemission, the conduction edges of insulators other than silica lay 0.5 eV too low on silicon, on average, and 0.5 eV too high on germanium. Barriers for holes were 0.7 eV too high on average, and Al₂O₃'s and HfO₂'s on silicon 0.9 to 2.3 eV too high. Nine of the alloy channels weren't compared, SiGe among them. The channel's gap, which the barrier for electrons subtracts, is unchecked, as are the density, the permittivity and the bonds.", "properties": {}}, "caveats": ["The potential feels no long-range field, and it sets where the ions near the interface end up, and so the interface's dipole. Melting eight pairs again in r²SCAN moved their mean barriers by up to 0.7 eV, and the standard errors leave that out.", "A stack has a gap if r²SCAN gives it over 0.3 eV at its one k-point. The others are averaged in, and the mean is unsound if they are the majority.", "By our own rule, a cell is partly crystallised if its cations' strongest Bragg peak is over half a perfect crystal's. Glassy ones have 0.15 to 0.4 of it, and some lie between.", "The hybrid's gaps of these glasses can miss those of real films by about 2 eV either way. Silica's is 9.9 eV against a measured 8.9 (Afanas'ev and Stesmans, 2000)."], "percent_of_stacks_with_a_gap": 100.0, "channel_gap_ev": 0.618, "values": {"electron_barrier_ev": 1.734, "hole_barrier_ev": 3.314, "insulator_gap_ev": 5.666}, "standard_errors_of_sampling": {"electron_barrier_ev": 0.093, "hole_barrier_ev": 0.092, "insulator_gap_ev": 0.059}, "standard_deviation_between_stacks_ev": 0.259, "with_the_glass_edges_from": {"r2scan": {"electron_barrier_ev": 0.974, "hole_barrier_ev": 2.163}, "hse06": {"electron_barrier_ev": 1.315, "hole_barrier_ev": 2.875}, "dielectric_dependent_pbe0_at_rest": {"electron_barrier_ev": 1.805, "hole_barrier_ev": 3.478}}, "partly_crystallised_but_counted_with_the_rest": {"stacks": "0 of 10", "cells_of_the_glass": "0 of 6"}, "definitions": "The barrier for holes is the channel's valence edge less the insulator's, and that for electrons is the insulator's conduction edge less the channel's. By our own rule, the glass's valence edge passes over one filled level for every 20 anions, which in oxides usually puts it 0.2 to 0.7 eV under the highest, and with nitrogen can put it further. Its conduction edge passes over up to as many empty levels that are spread over fewer than ten atoms.", "run_times": ["r²SCAN and HSE06 on the channel's crystal in our DFT code (8 atoms): 44 s on 16 vCPUs (Intel Xeon).", "melt, quench and vibrations of the glass with PET-MAD, 6 runs (97 atoms): 1,991 to 2,211 s each on 4 vCPUs (AMD EPYC).", "r²SCAN relaxation of the glass in our DFT code, 6 runs (97 atoms): 237 to 617 s each on 16 vCPUs (AMD EPYC, Intel Xeon).", "levels of the glass in our DFT code, once with HSE06 and twice with dielectric-dependent PBE0, 6 runs (97 atoms): 329 to 655 s each on 16 vCPUs (AMD EPYC, Intel Xeon).", "melt and quench of the insulator on the channel with PET-MAD, 10 runs (226 atoms): 561 to 2,130 s each on 16 vCPUs (AMD EPYC, Intel Xeon).", "r²SCAN relaxation of the stack in our DFT code, 10 runs (226 atoms): 341 to 716 s each on 16 vCPUs (AMD EPYC, Intel Xeon)."]}